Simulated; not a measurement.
{"formula": "Ni3TeO6", "space_group": "R3", "property": "the gap in a hybrid made for molecules, with unscreened exchange at long range", "method": {"name": "a long-range corrected hybrid, starting from the crystal as relaxed in r²SCAN+U (U = 2.4 eV on Ni)", "program": "dft", "settings": {"hybrid": "LC-wPBE"}, "run_in": "LC-ωPBE", "as_run": ["The DFT code calculated the crystal as relaxed in r²SCAN+U, with no atom moved and in its magnetic order, in LC-ωPBE, which has no exact exchange at short range and 100% at long range, on PBE."], "in_general": "CAM-B3LYP (Yanai et al., 2004) and LC-ωPBE (Vydrov and Scuseria, 2006) lack a crystal's screening. Spin–orbit coupling and zero-point motion are left out. Allowing for those, in our tests CAM-B3LYP's gaps were 1 to 3 eV too wide in semiconductors and main-group oxides, and LC-ωPBE's 4 to 5, reaching 5 and 7 with partly filled d shells. CAM-B3LYP was within about 1 eV in alkali halides and alkaline-earth fluorides. The DFT code gives the levels and the moments. Our own scripts find the band edges, taking levels between the k-mesh's points from a like hybrid of shorter range."}, "notes": ["The DFT code calculated the crystal as relaxed in r²SCAN+U, with no atom moved and in its magnetic order, in LC-ωPBE, which has no exact exchange at short range and 100% at long range, on PBE."], "values": {"band_gap_by_LC-ωPBE_in_eV": 8.78}, "structure": {"cell": {"a": 5.117, "c": 13.805}, "sites": [["Ni", "3a", 0, 0, 0], ["Ni", "3a", 0, 0, 0.2026], ["Ni", "3a", 0, 0, 0.4933], ["Te", "3a", 0, 0, 0.694], ["O", "9b", 0.0309, 0.6916, 0.7641], ["O", "9b", 0.0406, 0.3706, 0.2694]], "relaxed_in": "r²SCAN+U (U = 2.4 eV on Ni)", "starting_structure": "a measured one from the Crystallography Open Database"}, "notes_on_the_results": {"notes": ["Band gap (LC-ωPBE): 8.78 eV, indirect. The least direct gap is 8.84 eV. That is in the zone of the magnetic cell, which is twice as large as the crystal's primitive cell and folds its bands. r²SCAN+U's own gap is 2.37 eV, and its least direct gap is 2.44 eV.", "Moments in LC-ωPBE: Ni1 1.69 (1.68 before), Ni2 1.71 (1.70 before), Ni3 1.70 (1.69 before) μB, with a net moment of 0.00 μB per formula unit."]}, "run_times": {"this_calculation": ["LC-ωPBE single point (20 atoms, 32 k-points, spin-polarised): 83 s on 16 vCPUs (AMD EPYC).", "The DFT code, double-range-separated hybrid single point with band energies (20 atoms, 32 k-points, bands at 1 k-point, spin-polarised): 90 s on 16 vCPUs (AMD EPYC).", "Together these used 46 vCPU-minutes."]}}